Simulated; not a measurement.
{"material": "amorphous SiO₂/largely crystalline HfO₂ with an oxide layer of 50% P and 50% Y", "family": "dipole layers between amorphous silica and largely crystalline hafnia", "design": {"dopant": "P", "codopant": "Y", "share": 50}, "added_cations_1e14_per_cm2": {"P": 3.63, "Y": 3.63}, "method": "Learned potentials made this structure. NEP89 quenched the two films, and PET-MAD relaxed them, and then, with every mass set to 25 u, melted the middle of the stack at 5000 K, held it at 3200 K for 4.5 ps, cooled it to 1400 K in 9 ps and then to 100 K, and relaxed it. r²SCAN at 500 eV (PAW, Γ point, dipole correction) then relaxed it for up to 12 steps, towards 0.12 eV/Å. Atoms tagged 0 stayed where the potentials put them, and those tagged 2 moved as one body. A threshold shift is the vacuum step of a blank, which is the same stack with a layer of HfO₂, less this stack's. In trials with P alone, no chain of bonds joined the silica to the hafnia in 3 of 16 cells. The shift of such a cell is that of two separate faces with the oxide between them, and not of a bonded gate stack.", "check_against_measurements": "This method missed its check: for six elements, differences between mean shifts were 0.32 V off, where 0.25 was allowed and predicting no change gives 0.44. That supports a large change's direction, and not its size. The other quantities are unchecked. No measured shift was compared for P. Measured with Y alone, in other stacks: −0.14 V for 0.1 nm of its oxide, and −0.22 V for 0.7 nm (Zheng et al., IEEE Transactions on Electron Devices, 2022).", "limits": "There is no silicon channel, gate metal or fixed charge, and the layer was put at the interface by hand. The potentials have no explicit long-range electrostatics. PET-MAD's energies favour large dipoles more than r²SCAN's do, so it probably exaggerates differences between layers. The slab's free faces can set its gap.", "note": "This is one small glass. Its step scatters by about 0.8 V from glass to glass, so only the mean of many is a prediction. A state's shares are as the DFT code divides it among the atoms, and another division would give other shares.", "caution": "Some of these results are doubtful; see the notes after them.", "zero_of_the_shifts": "The blank only adds HfO₂ to HfO₂, which should shift nothing, yet its vacuum step lies 0.26 ± 0.05 V from that of the stack with no layer, for an unknown cause. So the zero of these shifts is unsure by about that much, and those from the blank were mostly more negative than the measured ones.", "threshold_shift_of_all_cells_V": {"mean": -0.352, "standard_error": 0.103, "cells": 126, "mean_from_the_stack_with_no_layer": -0.091}, "r2SCAN": {"vacuum_step_hafnia_less_silica_eV": -0.47, "slab_gap_eV": 4.444, "highest_filled_state_shares": {"O": 0.96, "Si": 0.0, "Hf": 0.04, "P": 0.0, "Y": 0.0}, "lowest_empty_state_shares": {"O": 0.41, "Si": 0.0, "Hf": 0.57, "P": 0.0, "Y": 0.01}, "threshold_shift_V": -1.392, "largest_force_left_eV_per_angstrom": 0.84, "dopants": {"P": {"effective_coordination_number": 3.94, "oxygen_bond_angstrom": 1.543, "share_of_its_oxygens_on_Si": 0.0, "share_of_its_oxygens_on_Hf": 0.6}, "Y": {"effective_coordination_number": 5.44, "oxygen_bond_angstrom": 2.238, "share_of_its_oxygens_on_Si": 0.15, "share_of_its_oxygens_on_Hf": 0.65}}, "Si_O_Si_bridges": 47, "oxygens_on_one_Si": 2, "O_O_bonds": 0}, "structure_from_the_learned_potentials": {"cell_angstrom": [10.5, 10.5, 30.0], "elements": "O O O O Si O Si O O O O O Si O O Si Si Si O Si Si O O O Si O Si O O Si O O O Si O O O O O Si Si O O Si O O O O O Si Si O O O O O O Si Si O Si O O O Si Si O O Si O O Si O Hf Hf O O O O O O O O O O O O Hf O O Hf Hf O O O Hf Hf O O Hf O Hf Hf O Hf Hf Hf Hf O O Hf O Hf O O O O O O O O O O Hf O O O O Hf Hf Hf Hf O O O O Hf O Hf O O Hf O O P O O O O P O P O O O O O O Y Y O P O O Y O O Y", "tags": "010011110010000101000110111100010010000011101100100010111111000110101101212112222211122112221222111211121121112222121111211121222112122222212111111111111111111111111111", "positions_angstrom": [[7.958, 3.794, 7.694], [6.077, 8.484, 10.104], [5.118, 6.359, 5.394], [9.864, 5.05, 6.143], [2.884, 9.743, 9.55], [0.736, 2.848, 9.782], [3.387, 4.543, 11.01], [6.268, 10.092, 12.113], [9.252, 0.925, 7.845], [0.346, 1.408, 5.712], [4.869, 4.189, 11.611], [6.62, 9.999, 7.708], [1.799, 3.466, 8.656], [5.679, 4.941, 7.482], [5.818, 0.955, 5.535], [0.229, 7.695, 12.064], [1.825, 1.175, 6.39], [5.968, 8.526, 11.74], [1.164, 7.209, 6.6], [4.845, 2.131, 6.085], [5.746, 4.946, 5.85], [6.519, 3.669, 9.743], [6.684, 2.256, 11.893], [1.703, 10.051, 6.395], [0.871, 1.333, 10.318], [4.567, 7.937, 12.353], [8.079, 6.369, 11.812], [7.44, 4.872, 11.967], [5.318, 7.782, 7.723], [0.31, 5.913, 7.174], [3.46, 8.271, 6.049], [2.324, 4.026, 12.069], [8.858, 8.914, 8.874], [5.643, 9.071, 8.657], [2.827, 8.89, 10.886], [2.117, 8.838, 8.474], [7.311, 4.863, 5.385], [4.976, 3.59, 5.333], [1.847, 2.175, 7.678], [2.095, 8.552, 6.875], [9.393, 7.488, 9.432], [10.437, 9.212, 12.578], [7.657, 0.55, 10.043], [9.296, 1.217, 6.216], [9.546, 6.644, 12.537], [3.128, 3.881, 9.504], [4.357, 10.012, 8.974], [9.771, 6.56, 8.2], [8.269, 6.647, 10.229], [6.4, 3.652, 8.166], [5.002, 7.804, 6.123], [8.697, 2.614, 5.639], [0.147, 7.712, 10.439], [8.28, 0.032, 5.666], [10.236, 0.247, 10.007], [8.665, 0.672, 12.46], [3.355, 6.176, 10.808], [8.9, 0.019, 9.128], [7.288, 0.774, 11.627], [1.746, 7.304, 12.524], [6.719, 10.214, 6.07], [3.318, 1.574, 5.812], [5.481, 2.404, 7.595], [0.717, 1.32, 11.954], [10.174, 0.282, 12.796], [8.514, 4.124, 6.197], [2.284, 0.697, 9.894], [6.064, 8.851, 5.446], [6.394, 3.762, 11.336], [7.09, 7.532, 12.363], [1.253, 4.799, 7.907], [3.134, 7.521, 11.672], [6.316, 2.411, 22.843], [8.736, 9.338, 20.624], [7.781, 2.408, 24.236], [1.071, 4.392, 17.152], [7.75, 4.126, 20.393], [1.063, 5.911, 22.846], [1.064, 9.415, 22.843], [1.066, 2.414, 22.853], [9.039, 9.424, 22.645], [3.827, 7.665, 24.602], [9.733, 9.114, 18.87], [4.926, 0.53, 20.988], [6.415, 6.028, 16.559], [6.633, 4.156, 24.665], [3.79, 9.425, 22.646], [8.807, 2.501, 20.603], [7.75, 7.681, 20.74], [3.826, 4.163, 24.612], [5.203, 7.659, 23.136], [7.786, 5.908, 24.234], [0.298, 0.446, 17.209], [1.388, 7.664, 24.655], [9.042, 2.412, 22.654], [5.197, 0.661, 23.135], [1.49, 0.314, 15.684], [4.16, 6.966, 16.54], [2.536, 8.818, 15.234], [10.447, 0.664, 23.138], [2.113, 2.38, 18.737], [4.044, 5.918, 20.52], [3.542, 9.409, 20.558], [6.639, 7.659, 24.661], [0.826, 4.054, 19.128], [3.891, 8.945, 17.007], [7.786, 9.413, 24.232], [0.939, 0.758, 19.295], [2.35, 2.06, 15.186], [2.465, 0.828, 20.7], [2.536, 5.911, 24.232], [6.313, 9.41, 22.846], [2.534, 2.412, 24.24], [9.073, 4.163, 24.609], [10.25, 4.128, 21.006], [1.382, 0.661, 24.664], [7.789, 0.696, 20.23], [2.527, 7.249, 20.165], [10.282, 4.071, 14.425], [10.043, 2.44, 19.038], [9.073, 0.66, 24.61], [4.894, 4.143, 21.087], [1.89, 9.465, 19.244], [8.703, 5.892, 20.482], [6.63, 0.661, 24.661], [10.298, 7.781, 21.027], [3.824, 0.664, 24.608], [1.385, 4.165, 24.667], [10.451, 7.664, 23.133], [3.558, 2.584, 20.486], [0.824, 7.712, 19.299], [10.45, 4.16, 23.141], [2.522, 4.415, 20.182], [9.04, 5.914, 22.649], [9.078, 7.665, 24.602], [3.793, 5.909, 22.649], [2.534, 9.416, 24.23], [3.79, 2.416, 22.654], [5.198, 4.157, 23.14], [10.326, 5.917, 19.077], [6.314, 5.907, 22.85], [10.306, 5.167, 15.934], [4.736, 2.411, 18.918], [4.606, 9.373, 18.797], [7.863, 5.991, 17.202], [1.092, 6.578, 15.089], [7.665, 0.035, 15.297], [4.858, 5.786, 18.611], [3.079, 0.262, 16.944], [4.909, 5.766, 17.093], [1.572, 7.79, 17.233], [6.474, 0.018, 16.222], [10.241, 0.596, 20.962], [8.51, 4.65, 16.84], [4.844, 7.722, 21.061], [5.387, 9.49, 15.804], [7.686, 6.262, 18.656], [0.187, 8.894, 15.401], [9.103, 9.463, 16.799], [1.267, 2.935, 13.525], [4.458, 4.471, 16.484], [1.343, 7.924, 15.708], [8.781, 7.028, 16.484], [0.142, 0.835, 14.224], [5.961, 0.68, 19.096], [7.09, 9.952, 17.573], [5.784, 1.326, 16.627], [3.692, 2.467, 16.984]]}, "structure_after_r2SCAN": {"cell_angstrom": [10.5, 10.5, 30.0], "elements": "O O O O Si O Si O O O O O Si O O Si Si Si O Si Si O O O Si O Si O O Si O O O Si O O O O O Si Si O O Si O O O O O Si Si O O O O O O Si Si O Si O O O Si Si O O Si O O Si O Hf Hf O O O O O O O O O O O O Hf O O Hf Hf O O O Hf Hf O O Hf O Hf Hf O Hf Hf Hf Hf O O Hf O Hf O O O O O O O O O O Hf O O O O Hf Hf Hf Hf O O O O Hf O Hf O O Hf O O P O O O O P O P O O O O O O Y Y O P O O Y O O Y", "tags": "010011110010000101000110111100010010000011101100100010111111000110101101212112222211122112221222111211121121112222121111211121222112122222212111111111111111111111111111", "positions_angstrom": [[7.958, 3.794, 7.694], [6.073, 8.49, 10.106], [5.118, 6.359, 5.394], [9.864, 5.05, 6.143], [2.887, 9.73, 9.568], [0.739, 2.833, 9.781], [3.367, 4.462, 11.093], [6.28, 10.097, 12.118], [9.252, 0.925, 7.845], [0.346, 1.408, 5.712], [4.876, 4.126, 11.63], [6.62, 9.999, 7.708], [1.799, 3.466, 8.656], [5.679, 4.941, 7.482], [5.818, 0.955, 5.535], [0.234, 7.691, 12.1], [1.825, 1.175, 6.39], [5.971, 8.532, 11.745], [1.164, 7.209, 6.6], [4.845, 2.131, 6.085], [5.746, 4.946, 5.85], [6.515, 3.657, 9.742], [6.755, 2.256, 11.904], [1.703, 10.051, 6.395], [0.892, 1.34, 10.381], [4.571, 7.945, 12.363], [8.081, 6.374, 11.815], [7.435, 4.879, 11.957], [5.318, 7.782, 7.723], [0.31, 5.913, 7.174], [3.46, 8.271, 6.049], [2.346, 3.893, 12.169], [8.858, 8.914, 8.874], [5.643, 9.071, 8.657], [2.832, 8.823, 10.869], [2.117, 8.838, 8.474], [7.311, 4.863, 5.385], [4.976, 3.59, 5.333], [1.847, 2.175, 7.678], [2.095, 8.552, 6.875], [9.405, 7.49, 9.443], [10.472, 9.211, 12.614], [7.721, 0.544, 10.09], [9.296, 1.217, 6.216], [9.542, 6.64, 12.548], [3.102, 3.869, 9.551], [4.357, 10.012, 8.974], [9.771, 6.56, 8.2], [8.275, 6.652, 10.232], [6.4, 3.652, 8.166], [5.002, 7.804, 6.123], [8.697, 2.614, 5.639], [0.148, 7.709, 10.467], [8.28, 0.032, 5.666], [10.288, 0.24, 10.002], [8.684, 0.631, 12.559], [3.33, 6.101, 10.915], [8.942, 0.018, 9.146], [7.338, 0.762, 11.672], [1.748, 7.303, 12.58], [6.719, 10.214, 6.07], [3.318, 1.574, 5.812], [5.481, 2.404, 7.595], [0.699, 1.342, 12.014], [10.212, 0.272, 12.885], [8.514, 4.124, 6.197], [2.306, 0.683, 9.963], [6.064, 8.851, 5.446], [6.408, 3.746, 11.341], [7.098, 7.542, 12.357], [1.253, 4.799, 7.907], [3.134, 7.487, 11.713], [6.168, 2.274, 23.355], [8.645, 9.223, 21.139], [7.632, 2.272, 24.748], [0.723, 4.309, 17.607], [7.582, 3.9, 20.97], [0.914, 5.775, 23.358], [0.915, 9.279, 23.355], [0.917, 2.278, 23.364], [8.89, 9.288, 23.157], [3.679, 7.528, 25.114], [9.798, 9.263, 19.434], [4.758, 0.453, 21.511], [6.063, 6.171, 17.116], [6.485, 4.02, 25.177], [3.642, 9.289, 23.158], [8.71, 2.312, 21.131], [7.707, 7.525, 21.052], [3.677, 4.026, 25.124], [5.055, 7.523, 23.648], [7.637, 5.772, 24.746], [0.187, 0.376, 17.53], [1.24, 7.527, 25.167], [8.893, 2.276, 23.165], [5.049, 0.525, 23.647], [1.346, 0.299, 15.992], [3.682, 6.92, 17.37], [2.192, 8.698, 15.949], [10.299, 0.528, 23.65], [1.94, 2.227, 19.196], [3.828, 5.77, 21.054], [3.458, 9.258, 21.039], [6.49, 7.523, 25.173], [0.649, 3.881, 19.581], [3.539, 8.954, 17.762], [7.637, 9.276, 24.744], [0.757, 0.543, 19.684], [2.221, 2.07, 15.556], [2.287, 0.547, 21.062], [2.387, 5.775, 24.744], [6.164, 9.274, 23.358], [2.386, 2.276, 24.752], [8.925, 4.027, 25.121], [10.106, 3.96, 21.486], [1.233, 0.525, 25.176], [7.65, 0.552, 20.846], [2.371, 7.194, 20.645], [10.316, 3.97, 14.751], [9.902, 2.236, 19.508], [8.924, 0.524, 25.122], [4.679, 3.987, 21.596], [1.99, 9.254, 19.28], [8.536, 5.661, 20.952], [6.482, 0.525, 25.173], [10.239, 7.778, 21.525], [3.675, 0.528, 25.12], [1.236, 4.029, 25.179], [10.302, 7.528, 23.645], [3.371, 2.42, 20.977], [0.651, 7.595, 19.762], [10.301, 4.024, 23.653], [2.34, 4.284, 20.635], [8.892, 5.778, 23.161], [8.929, 7.529, 25.114], [3.644, 5.772, 23.161], [2.386, 9.279, 24.742], [3.642, 2.28, 23.166], [5.049, 4.021, 23.652], [10.2, 5.797, 19.67], [6.166, 5.771, 23.362], [10.119, 5.071, 16.243], [4.545, 2.31, 19.414], [4.606, 9.354, 19.366], [7.576, 5.951, 17.579], [0.757, 6.574, 15.315], [7.437, -0.237, 15.835], [4.719, 5.635, 19.213], [2.964, 0.269, 17.233], [4.619, 5.754, 17.704], [0.568, 7.566, 17.579], [6.314, -0.188, 16.844], [10.142, 0.491, 21.476], [8.158, 4.731, 16.823], [4.696, 7.571, 21.572], [5.208, 9.26, 16.613], [7.565, 5.758, 19.069], [-0.147, 8.939, 15.552], [8.995, 9.324, 17.292], [1.301, 2.888, 13.769], [4.206, 4.476, 17.026], [0.857, 7.883, 16.077], [8.412, 7.136, 17.066], [0.23, 0.804, 14.308], [5.875, 0.658, 19.645], [7.059, 9.916, 18.2], [5.648, 1.165, 17.171], [3.6, 2.369, 17.429]]}, "notes_on_the_results": {"known_limit": "The melt's height was fixed by an assumed volume for each oxide, mostly near its crystal's, so the added thickness largely repeats that input, and says little about which volumes suit a glass. Also, the blank's own HfO₂ opens about two Si–O–Si bridges a cell, and leaves about four more oxygens on one Si, so a gain in bridges against the blank needn't mean that a layer makes any. "}, "run_times": ["melt and quench of 2 cells with the learned potential PET-MAD, 64 runs (168 atoms): 2,067 to 4,628 s each on 4 vCPUs (AMD EPYC, Intel Xeon).", "r²SCAN relaxation, 128 runs (168 atoms): 126 to 1,154 s each on 16 vCPUs (AMD EPYC, Intel Xeon).", "HSE06 single point, 4 runs (168 atoms): 426 to 1,003 s each on 16 vCPUs (AMD EPYC, Intel Xeon)."]}